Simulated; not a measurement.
{"formula": "Cs2AgAuBr2Cl4", "space_group": "I4/mmm", "property": "refractive index and optical absorption", "method": {"name": "r²SCAN+rVV10 by independent particles, moved to HSE06's gap, without excitons, local fields, phonons or spin–orbit coupling", "program": "dft", "known_error": "In our tests on 54 crystals with direct gaps over 1.2 eV, it missed the refractive index measured below the gap by 3% on average, while Abbe numbers were about a quarter too high, and absorption near the edge was often only half the measured."}, "notes": ["If p, d or f levels of Au form a band edge, spin–orbit coupling mixes them, which can shrink the spread between polarisations.", "Coordinates of k are in the reciprocal axes of the conventional cell.", "The remaining notes are on the crystal's structure and ground state.", "r²SCAN+rVV10 puts Cu's and Ag's filled d levels too high, so such a compound's gap is typically 1 to 2 eV too narrow, and can close."], "values": {"refractive_index_at_long_wavelengths": 2.7, "electronic_permittivity": 7.5, "refractive_index_at_589_nm": 1.63, "refractive_index_at_589_nm_by_polarisation": {"across c": 1.22, "along c": 2.43}, "birefringence_at_long_wavelengths": 0.934, "birefringence_at_589_nm": 1.205, "abbe_number": null, "onset_of_direct_absorption_at_1_per_μm_eV": 1.1, "onset_above_band_gap_eV": 0.12, "onset_of_direct_absorption_at_10_per_μm_eV": 1.22, "direct_absorption_at_589_nm_per_μm": 37, "efficiency_of_an_ideal_solar_cell_0.5_μm_thick_by_direct_absorption_percent": 28.2}, "structure": {"cell": {"a": 7.281, "c": 11.35}, "sites": [["Cs", "4d", 0, 0.5, 0.25], ["Ag", "2a", 0, 0, 0], ["Au", "2b", 0, 0, 0.5], ["Br", "4e", 0, 0, 0.2215], ["Cl", "8h", 0.2718, 0.2718, 0]], "relaxed_in": "r²SCAN+rVV10", "starting_structure": "a calculated one from the Open Quantum Materials Database"}, "ground_state": {"method": "r²SCAN+rVV10", "program": "dft", "energy_above_hull_meV_per_atom": 13, "magnetic_order": "none"}, "notes_on_the_results": {"notes": ["Every transition is moved up by 0.53 eV, which makes the least direct gap 1.10 eV, as in HSE06. The band gap in HSE06 is 0.99 eV, and without phonons nothing is absorbed between the two.", "The transition across r²SCAN+rVV10's least direct gap, at a point near k = (0.44, 0, 0), is allowed: its Kane energy 2|p|²/m is 1.80 eV, as a mean over polarisations (2.7 across c and 0.00 along c).", "Some polarisation reaches 1 per μm at 1.10 eV, and at 1.45 eV all of them do, a spread of 0.35 eV. By axis, it is first reached at 1.10 eV across c and 1.45 eV along c.", "Up to 8 eV, the mean ε₂, smoothed by 0.1 eV, has peaks of 9.2 at 1.6 eV, 4.2 at 2.6 eV and 2.7 at 5.8 eV.", "Light of 589 nm lies above the direct gap, so the index there is the real part of a complex one, which we haven't tested and which can change fast with the wavelength. The mean index doesn't rise from 656 nm to 486, where it is 2.60 and 1.89, so it has no Abbe number.", "The mean indices, the absorption, its onsets and the efficiency are from n and k averaged over the three principal polarisations, whose permittivities are the eigenvalues of the complex tensor. The electronic permittivity is the mean of those eigenvalues in the static limit, and so needn't be the mean index squared. At 589 nm the three polarisations have indices of 1.22, 1.22 and 2.43, and coefficients 4πk/λ of 53, 53 and 4.8 per μm. Where the polarisations differ much, a real film or powder can be far from their mean, depending on its grains' size and orientation. Strong transitions at lower photon energies push at least one polarisation's ε₁ near or below zero there. Local fields and those transitions' lifetimes would move and weaken that resonance, so the values at this wavelength are only rough.", "Sunlight (AM1.5G) offers 49.0 mA/cm² above the band gap of 0.99 eV, of which a film 500 nm thick on a mirror, with no reflection at its front, absorbs 44.2 by direct transitions. With only the radiative loss of a perfect absorber with that gap, a film's efficiency would be 28.2%.", "The onsets share the error of HSE06's gap. In our one test on a compound with trivalent Cu, Ag or Au, the mixed-valent AgO, HSE06's gap was a few tenths of an eV narrower than the measured one. But that measurement is probably of its wider, direct gap, so the test may show no error. HSE06 often overstates other metals' gaps between d levels."]}, "run_times": {"this_property": ["HSE06 single point with band energies (10 atoms, 75 k-points, bands at 5 k-points): 54 s on 16 vCPUs (Intel Xeon).", "HSE06 single point (10 atoms, 75 k-points): 26 s on 16 vCPUs (Intel Xeon).", "r²SCAN+rVV10 single point with independent-particle optics (10 atoms, 5×5×5 k-mesh, 103 bands, k·p interpolation between the k-points): 75 s on 4 vCPUs (Intel Xeon).", "r²SCAN+rVV10 single point with independent-particle optics (10 atoms, 5×5×5 k-mesh, 1 k-point for the optics, 17 empty bands): 50 s on 4 vCPUs (Intel Xeon).", "Together these used 30 vCPU-minutes."]}}